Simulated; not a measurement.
{"formula": "Ca2MgAu2In3", "space_group": "Cm", "property": "Bader charges", "method": {"name": "r²SCAN, with Bader's analysis of the density", "program": "our DFT code", "known_error": "In our tests on over 100 crystals, our DFT code's and VASP's mean charges of an element differed by 0.01 e in the median, and by about 0.3 e at most, in perchlorates, where our DFT code's match a calculation with all the electrons."}, "notes": ["Sites are numbered by element in the order of the structure's list, and are given only where an element's atoms differ by 0.05 e or more.", "A Bader charge is not an oxidation state: in a salt it's usually smaller, and in an alloy it also counts how the atoms share the space.", "Our own script averages the atoms' charges, and gives any maximum of the density on a bond between two like atoms of a non-metal or metalloid to those atoms.", "Electrons between the atoms, as in an electride, count as an atom's unless the density has a maximum there.", "The values leave out spin–orbit coupling."], "values": {"mean_charges_e": {"Ca": 1.39, "Mg": 1.44, "Au": -1.76, "In": -0.23}, "charges_of_unlike_sites_e": {"Au1": -1.66, "Au2": -1.85, "In1": -0.13, "In2": -0.51, "In3": -0.06}, "mean_basin_volumes_Å3": {"Ca": 15.0, "Mg": 8.2, "Au": 32.8, "In": 28.3}}, "structure": {"cell": {"a": 10.655, "b": 4.516, "c": 7.833, "beta": 90.42}, "sites": [["Ca", "2a", 0, 0, 0], ["Ca", "2a", 0.1372, 0, 0.5027], ["Mg", "2a", 0.4172, 0, 0.3051], ["Au", "2a", 0.2896, 0, -0.0004], ["Au", "2a", 0.8534, 0, 0.4975], ["In", "2a", 0.43, 0, 0.6958], ["In", "2a", 0.7034, 0, 0.1989], ["In", "2a", 0.7069, 0, 0.8029]], "relaxed_in": "r²SCAN", "starting_structure": "a calculated one from the Open Quantum Materials Database"}, "ground_state": {"method": "r²SCAN", "program": "our DFT code", "energy_above_hull_meV_per_atom": 22, "magnetic_order": "none"}, "run_times": {"this_property": ["Our DFT code, r²SCAN single point with Bader charges (8 atoms, 540 k-points): 19 s on 16 vCPUs (AMD EPYC)."]}}